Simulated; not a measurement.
{"formula": "Au2Al", "space_group": "Pnnm", "property": "Bader charges", "method": {"name": "r²SCAN, with Bader's analysis of the density", "program": "our DFT code", "known_error": "In our tests on over 100 crystals, our DFT code's and VASP's mean charges of an element differed by 0.01 e in the median, and by about 0.3 e at most, in perchlorates, where our DFT code's match a calculation with all the electrons."}, "notes": ["Sites are numbered by element in the order of the structure's list, and are given only where an element's atoms differ by 0.05 e or more.", "A Bader charge is not an oxidation state: in a salt it's usually smaller, and in an alloy it also counts how the atoms share the space.", "Our own script averages the atoms' charges, and gives any maximum of the density on a bond between two like atoms of a non-metal or metalloid to those atoms.", "Electrons between the atoms, as in an electride, count as an atom's unless the density has a maximum there.", "The values leave out spin–orbit coupling."], "caution": "The crystal's structure or ground state is in some doubt; see the notes after the results.", "values": {"mean_charges_e": {"Au": -0.99, "Al": 1.97}, "charges_of_unlike_sites_e": {"Au1": -1.04, "Au2": -0.91, "Au3": -0.91, "Au4": -1.03, "Au5": -1.03, "Al1": 1.91, "Al2": 1.97, "Al3": 2.0}, "mean_basin_volumes_Å3": {"Au": 21.4, "Al": 6.4}}, "structure": {"cell": {"a": 8.924, "b": 17.114, "c": 3.225}, "sites": [["Au", "4g", 0.3264, 0.4046, 0], ["Au", "4g", 0.3306, 0.7871, 0], ["Au", "4g", 0.3446, 0.0143, 0], ["Au", "4g", 0.3615, 0.1863, 0], ["Au", "4g", 0.3652, 0.6068, 0], ["Al", "2a", 0, 0, 0], ["Al", "4g", 0.0218, 0.7981, 0], ["Al", "4g", 0.0296, 0.4015, 0]], "relaxed_in": "r²SCAN", "starting_structure": "a calculated one from the Materials Project"}, "ground_state": {"method": "r²SCAN", "program": "our DFT code", "energy_above_hull_meV_per_atom": 9, "magnetic_order": "none"}, "notes_on_the_results": {"notes": ["The remaining notes are on the crystal's structure and ground state.", "Another structure of this formula, one built by analogy in space group Cmc2_1, lies 5 meV per atom below the crystal."]}, "run_times": {"this_property": ["Our DFT code, r²SCAN single point with Bader charges (30 atoms, 176 k-points): 51 s on 16 vCPUs (AMD EPYC)."]}}